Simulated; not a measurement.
{"material": "amorphous Si₀.₆B₀.₄O₁.₈ on monolayer WS₂", "family": "amorphous insulators on monolayer channels", "design": {"channel": "WS2", "host": "Si", "guest": "B", "share": 0.4, "nitrogen": 0}, "what": "one periodic stack of amorphous Si₀.₆B₀.₄O₁.₈ and monolayer WS₂, with two interfaces", "formula": "W12B20H8O94S24Si30", "method": "A stack is periodic, with one perfect trigonal prismatic sheet of 12 formula units between the two faces of a film of the insulator. The film was melted and quenched alone by the learned potential PET-MAD, with every mass set to 25 u, and four hydrogens on each face, which extra anions balance (two H₂O in an oxide). Restraints kept it within 21 Å, the anions apart, and each hydrogen on an anion near its face. That potential, with D3's dispersion, laid the sheet on the film and set the stack's height. Then r²SCAN+rVV10 relaxed its atoms for up to about eight steps at Γ, and r²SCAN at one other k-point lined up the sheet and the film's middle by the potentials at their atoms. The insulator's edges are medians over 6 cells of the glass alone, which PET-MAD quenched and r²SCAN relaxed. They are from PBE0 with 1/ε∞ of exact exchange, in one snapshot of PET-MAD's zero-point and 300 K vibrations. The sheet is cut from the 2H crystal, as r²SCAN+rVV10 relaxes that. Its edges are the free sheet's in HSE06, each moved as spin–orbit coupling moves r²SCAN's. The code is our DFT code, but for the crystal, the spin–orbit shifts and the glass's ε∞, which are VASP's.", "check_against_measurements": {"summary": "This method failed its check, against 20 barriers for holes by photoemission on MoS₂ and WS₂ of one or more layers. A change of insulator was 1.31 eV off (root mean square), where 0.5 was allowed and predicting no change gives 1.28. The values were 1.0 eV off, and the worst, one each of TiO₂ and ZnO, 2.5 eV. Three changes of channel on silica were 0.95 eV off, against 0.57. Six conduction edges by internal photoemission were from 0.4 eV too low to 1.4 eV too high. These figures are from before hydrogen was tethered to the anions in the melt. The channel's gap, which the barrier for electrons subtracts, is unchecked, as are the density, the permittivity and the bonds.", "properties": {}}, "caveats": ["The barriers rest on the dipoles of the film's faces, which the potential and the assumed amount of hydrogen set, and the standard errors leave that out. The potential feels no long-range field, and nothing keeps a film unpolarised. So a stack's barriers are for the film's middle, between faces whose own can differ by 2 eV. An insulator that is grown on a sheet may meet it quite differently, and its screening of the sheet's gap isn't included.", "A stack has a gap if r²SCAN gives it over 0.3 eV at its one k-point. The others are averaged in, and the mean is unsound if they are the majority.", "By our own rule, a cell is partly crystallised if its cations' strongest Bragg peak is over half a perfect crystal's. Glassy ones have 0.15 to 0.4 of it, and some lie between.", "The hybrid's gaps of these glasses can miss those of real films by about 2 eV either way. Silica's is 9.9 eV against a measured 8.9 (Afanas'ev and Stesmans, 2000).", "The quick quench leaves defects in some films, such as molecules of water, or silicon with under four anions."], "against_photoemission": "This very pair wasn't compared. In the check's SiO₂ on monolayer WS₂, the barrier for holes is 0.97 eV above one group's measured value. In the check's SiO₂ on multilayer WS₂, the insulator's conduction edge over the channel's valence edge is 0.59 eV above one group's measured value, and the barrier for holes is 0.85 eV above one group's measured value. This design may miss by another amount.", "this_stack": {"electron_barrier_ev": 3.292, "hole_barrier_ev": 5.011, "r2scan_gap_at_one_k_point_ev": 1.874}, "mean_of_all_stacks": {"electron_barrier_ev": 3.089, "hole_barrier_ev": 5.216, "percent_with_a_gap": 93.75}, "partly_crystallised": false, "strongest_bragg_peak_of_the_cations": 0.156, "closest_pair_across_without_hydrogen": {"atoms": "S–B", "angstrom": 3.01}, "hydrogens_on_no_anion": 0, "oxygens_with_two_or_more_hydrogens": 0, "silicons_with_under_four_anions": 0, "quench_ps": 14.4, "structure_from_learned_potential": {"lattice_angstrom": [[10.97, 0.0, 0.0], [-5.485, 9.5, 0.0], [0.0, 0.0, 28.45]], "sites_fractional": [["W", 0.172, 0.6744, 0.0566], ["S", 0.8391, 0.3407, 0.0015], ["S", 0.8385, 0.3409, 0.111], ["W", 0.3382, 0.0065, 0.0569], ["S", 0.0053, 0.6742, 0.0015], ["S", 0.0048, 0.6731, 0.1116], ["W", 0.1713, 0.1734, 0.0572], ["S", 0.8384, 0.8407, 0.0025], ["S", 0.8395, 0.8414, 0.112], ["W", 0.3385, 0.5071, 0.0576], ["S", 0.0048, 0.1733, 0.0023], ["S", 0.0044, 0.1742, 0.1117], ["W", 0.5055, 0.8414, 0.0573], ["S", 0.1734, 0.5072, 0.002], ["S", 0.1714, 0.508, 0.1116], ["W", 0.505, 0.3401, 0.0569], ["S", 0.1718, 0.0076, 0.0021], ["S", 0.1716, 0.0072, 0.112], ["W", 0.6726, 0.674, 0.0576], ["S", 0.338, 0.3407, 0.0026], ["S", 0.3384, 0.3403, 0.1122], ["W", 0.8381, 0.0075, 0.0572], ["S", 0.5061, 0.6738, 0.0036], ["S", 0.5057, 0.675, 0.1124], ["W", 0.6713, 0.1736, 0.0564], ["S", 0.3398, 0.8407, 0.0019], ["S", 0.3382, 0.8404, 0.112], ["W", 0.8388, 0.5075, 0.0564], ["S", 0.504, 0.1736, 0.0017], ["S", 0.5054, 0.1739, 0.1117], ["W", 0.0057, 0.8403, 0.0569], ["S", 0.6712, 0.5079, 0.002], ["S", 0.6721, 0.5063, 0.1116], ["W", 0.0054, 0.3407, 0.0567], ["S", 0.6718, 0.0062, 0.0019], ["S", 0.672, 0.0091, 0.1117], ["O", 0.6363, 0.2074, 0.6655], ["Si", 0.777, 0.7897, 0.5955], ["O", 0.2773, 0.0678, 0.4997], ["O", 0.3318, 0.6494, 0.3374], ["Si", 0.4769, 0.9466, 0.2861], ["O", 0.6698, 0.6573, 0.211], ["O", 0.6398, 0.9949, 0.3008], ["O", 0.1461, 0.8379, 0.4707], ["Si", 0.6329, 0.087, 0.6973], ["O", 0.1696, 0.1977, 0.9096], ["O", 0.4021, 0.8136, 0.4116], ["O", 0.3286, 0.7654, 0.7628], ["O", 0.8821, 0.811, 0.3585], ["Si", 0.9679, 0.4201, 0.4937], ["O", 0.9878, 0.2977, 0.8431], ["O", 0.8724, 0.7528, 0.4561], ["Si", 0.0037, 0.6985, 0.4607], ["Si", 0.5145, 0.2391, 0.4347], ["O", 0.7826, 0.5206, 0.8004], ["Si", 0.4394, 0.8151, 0.6515], ["O", 0.5443, 0.6992, 0.8288], ["Si", 0.3935, 0.8084, 0.5492], ["O", 0.6314, 0.0318, 0.3833], ["O", 0.1667, 0.7944, 0.7131], ["Si", 0.8599, 0.797, 0.8627], ["B", 0.7053, 0.0448, 0.3432], ["O", 0.9955, 0.4702, 0.214], ["O", 0.0852, 0.1549, 0.8201], ["O", 0.5619, 0.4306, 0.5652], ["O", 0.7481, 0.2354, 0.833], ["O", 0.6796, 0.576, 0.3976], ["O", 0.7733, 0.4716, 0.6416], ["Si", 0.026, 0.3919, 0.7349], ["O", 0.4598, 0.529, 0.9039], ["O", 0.4029, 0.1883, 0.5677], ["B", 0.8561, 0.429, 0.2179], ["O", 0.4853, 0.9462, 0.6867], ["O", 0.2651, 0.6559, 0.5613], ["B", 0.1616, 0.7254, 0.6723], ["Si", 0.84, 0.6942, 0.3985], ["O", 0.7977, 0.6662, 0.291], ["O", 0.7192, 0.8755, 0.4755], ["O", 0.8474, 0.7355, 0.6329], ["Si", 0.3188, 0.9712, 0.8343], ["Si", 0.885, 0.6297, 0.6588], ["O", 0.7674, 0.0739, 0.6823], ["B", 0.0795, 0.4383, 0.4092], ["O", 0.6326, 0.122, 0.7523], ["B", 0.0802, 0.3328, 0.6407], ["O", 0.4774, 0.8715, 0.5982], ["B", 0.5522, 0.3993, 0.3114], ["O", 0.8152, 0.8258, 0.8112], ["B", 0.6251, 0.9063, 0.4981], ["Si", 0.5563, 0.6909, 0.8856], ["O", 0.8881, 0.409, 0.742], ["O", 0.7235, 0.7482, 0.8971], ["O", 0.2756, 0.8405, 0.871], ["O", 0.0435, 0.668, 0.6455], ["O", 0.9974, 0.9392, 0.8806], ["O", 0.4447, 0.5855, 0.4068], ["Si", 0.5078, 0.4868, 0.3915], ["O", 0.2631, 0.0745, 0.8528], ["O", 0.5183, 0.7322, 0.67], ["O", 0.9036, 0.6743, 0.8636], ["O", 0.5154, 0.2436, 0.4916], ["B", 0.2925, 0.6286, 0.7528], ["O", 0.871, 0.6331, 0.7158], ["O", 0.1361, 0.3358, 0.2057], ["B", 0.0247, 0.2333, 0.8085], ["O", 0.6367, 0.783, 0.7423], ["O", 0.6004, 0.3207, 0.3331], ["Si", 0.7171, 0.5682, 0.2457], ["O", 0.0077, 0.1905, 0.636], ["O", 0.3675, 0.4914, 0.542], ["O", 0.6228, 0.6107, 0.4986], ["O", 0.4303, 0.0744, 0.4174], ["O", 0.4489, 0.3383, 0.4184], ["O", 0.61, 0.6824, 0.5852], ["Si", 0.2253, 0.4938, 0.5572], ["O", 0.2261, 0.5462, 0.2651], ["O", 0.4716, 0.0445, 0.2451], ["O", 0.6403, 0.3946, 0.7224], ["B", 0.8849, 0.7966, 0.3104], ["O", 0.0723, 0.3763, 0.3668], ["O", 0.8268, 0.3067, 0.5187], ["O", 0.4915, 0.3189, 0.639], ["Si", 0.6322, 0.3498, 0.6671], ["O", 0.9755, 0.9116, 0.2857], ["B", 0.6839, 0.7829, 0.2084], ["B", 0.4013, 0.1691, 0.5203], ["O", 0.4836, 0.4556, 0.335], ["O", 0.9674, 0.5715, 0.495], ["Si", 0.3462, 0.6534, 0.3937], ["O", 0.3929, 0.7852, 0.2672], ["O", 0.496, 0.795, 0.5105], ["O", 0.8502, 0.8048, 0.5436], ["O", 0.5784, 0.4299, 0.2642], ["Si", 0.6692, 0.8212, 0.7971], ["O", 0.0627, 0.3945, 0.6804], ["O", 0.1712, 0.4164, 0.607], ["Si", 0.4615, 0.9674, 0.3874], ["O", 0.8189, 0.5317, 0.2161], ["B", 0.8665, 0.5523, 0.8393], ["O", 0.7006, 0.9013, 0.2076], ["O", 0.6577, 0.0375, 0.5104], ["O", 0.7747, 0.1512, 0.5928], ["B", 0.485, 0.3118, 0.5908], ["Si", 0.0889, 0.4169, 0.2426], ["O", 0.5026, 0.7881, 0.9104], ["O", 0.6828, 0.9713, 0.8112], ["O", 0.0046, 0.252, 0.7622], ["O", 0.1977, 0.5619, 0.4206], ["O", 0.9683, 0.3808, 0.4385], ["O", 0.3998, 0.9532, 0.3346], ["O", 0.4881, 0.046, 0.832], ["O", 0.8226, 0.3451, 0.3446], ["O", 0.9833, 0.3098, 0.2819], ["B", 0.2502, 0.9336, 0.5003], ["Si", 0.8089, 0.1545, 0.536], ["Si", 0.6368, 0.0903, 0.807], ["Si", 0.7959, 0.4883, 0.7459], ["O", 0.7516, 0.2924, 0.2245], ["O", 0.9188, 0.4687, 0.8544], ["Si", 0.9316, 0.2866, 0.3359], ["O", 0.3291, 0.9003, 0.5282], ["O", 0.9332, 0.1284, 0.525], ["O", 0.8011, 0.9348, 0.6146], ["O", 0.2482, 0.9216, 0.7827], ["O", 0.1568, 0.5263, 0.7602], ["Si", 0.5343, 0.5533, 0.5478], ["O", 0.8489, 0.1195, 0.3456], ["B", 0.8838, 0.333, 0.8425], ["B", 0.3163, 0.6611, 0.2906], ["O", 0.9625, 0.6516, 0.4053], ["O", 0.3941, 0.6018, 0.7374], ["Si", 0.8391, 0.0895, 0.6306], ["Si", 0.1281, 0.0922, 0.8649], ["O", 0.2722, 0.7121, 0.6578], ["B", 0.2488, 0.8267, 0.7521], ["B", 0.7, 0.3244, 0.3639], ["O", 0.1079, 0.4335, 0.5167], ["Si", 0.7615, 0.7655, 0.4955], ["O", 0.6718, 0.307, 0.411], ["B", 0.517, 0.7047, 0.7168], ["H", 0.2161, 0.3264, 0.2136], ["H", 0.5514, 0.1381, 0.2409], ["H", 0.7865, 0.2273, 0.2268], ["H", 0.9773, 0.8982, 0.2524], ["H", 0.4316, 0.8019, 0.8949], ["H", 0.1926, 0.2931, 0.9036], ["H", 0.4945, 0.4656, 0.898], ["H", 0.1772, 0.7803, 0.8779]]}, "structure_after_r2scan": {"lattice_angstrom": [[10.97, 0.0, 0.0], [-5.485, 9.5, 0.0], [0.0, 0.0, 28.45]], "sites_fractional": [["W", 0.1903, 0.6909, 0.0571], ["S", 0.857, 0.3573, 0.0015], ["S", 0.8563, 0.3576, 0.1115], ["W", 0.3564, 0.0239, 0.0572], ["S", 0.0241, 0.6913, 0.0015], ["S", 0.0232, 0.6904, 0.112], ["W", 0.1892, 0.1901, 0.0572], ["S", 0.8566, 0.8573, 0.0021], ["S", 0.8578, 0.8579, 0.112], ["W", 0.3568, 0.5239, 0.0575], ["S", 0.0225, 0.1905, 0.0021], ["S", 0.0218, 0.19, 0.1121], ["W", 0.5236, 0.8582, 0.0576], ["S", 0.1912, 0.5243, 0.0019], ["S", 0.1898, 0.5243, 0.1123], ["W", 0.5229, 0.3569, 0.057], ["S", 0.1901, 0.0241, 0.0018], ["S", 0.1897, 0.0238, 0.1123], ["W", 0.6904, 0.6903, 0.0575], ["S", 0.3559, 0.3571, 0.0023], ["S", 0.3561, 0.3565, 0.1125], ["W", 0.8557, 0.024, 0.0571], ["S", 0.5241, 0.6911, 0.0033], ["S", 0.524, 0.6913, 0.1128], ["W", 0.6896, 0.1905, 0.0567], ["S", 0.3573, 0.8577, 0.0021], ["S", 0.3561, 0.8574, 0.1126], ["W", 0.8568, 0.5243, 0.0565], ["S", 0.5225, 0.1904, 0.0017], ["S", 0.5236, 0.1906, 0.1122], ["W", 0.0239, 0.8574, 0.0569], ["S", 0.6892, 0.524, 0.0017], ["S", 0.6901, 0.5226, 0.1119], ["W", 0.0235, 0.3577, 0.057], ["S", 0.6891, 0.0233, 0.0017], ["S", 0.6901, 0.0257, 0.1124], ["O", 0.6077, 0.1909, 0.664], ["Si", 0.7705, 0.7864, 0.5951], ["O", 0.2768, 0.0645, 0.4979], ["O", 0.3192, 0.643, 0.3386], ["Si", 0.5086, 0.9368, 0.2872], ["O", 0.6963, 0.6709, 0.2091], ["O", 0.6606, 0.9672, 0.3085], ["O", 0.1436, 0.8308, 0.4723], ["Si", 0.6201, 0.0791, 0.6964], ["O", 0.166, 0.1977, 0.9039], ["O", 0.4079, 0.8155, 0.4108], ["O", 0.3138, 0.7497, 0.7632], ["O", 0.8896, 0.8175, 0.3614], ["Si", 0.9606, 0.4145, 0.4952], ["O", 0.9677, 0.2821, 0.8424], ["O", 0.8708, 0.7504, 0.4572], ["Si", 0.0, 0.6937, 0.4623], ["Si", 0.5179, 0.2393, 0.4329], ["O", 0.769, 0.5119, 0.7991], ["Si", 0.4298, 0.8035, 0.6512], ["O", 0.5273, 0.692, 0.8292], ["Si", 0.3911, 0.8049, 0.5487], ["O", 0.644, 0.0356, 0.387], ["O", 0.1511, 0.7757, 0.7133], ["Si", 0.8417, 0.785, 0.8628], ["B", 0.7227, 0.0385, 0.3493], ["O", 0.0105, 0.4675, 0.2169], ["O", 0.059, 0.1348, 0.8178], ["O", 0.556, 0.4283, 0.5633], ["O", 0.729, 0.2229, 0.8328], ["O", 0.682, 0.5783, 0.397], ["O", 0.7619, 0.4568, 0.6414], ["Si", 0.0116, 0.3817, 0.7348], ["O", 0.4327, 0.5382, 0.907], ["O", 0.4013, 0.1855, 0.566], ["B", 0.874, 0.4357, 0.2207], ["O", 0.4776, 0.9315, 0.6877], ["O", 0.2599, 0.6532, 0.5598], ["B", 0.1491, 0.7123, 0.6716], ["Si", 0.8426, 0.695, 0.3991], ["O", 0.8127, 0.6846, 0.2918], ["O", 0.7122, 0.8701, 0.4722], ["O", 0.8369, 0.722, 0.6302], ["Si", 0.3008, 0.9579, 0.8343], ["Si", 0.8724, 0.6169, 0.6574], ["O", 0.7591, 0.0759, 0.6804], ["B", 0.0849, 0.4415, 0.412], ["O", 0.622, 0.1181, 0.751], ["B", 0.0734, 0.3324, 0.6403], ["O", 0.4727, 0.8635, 0.5983], ["B", 0.5668, 0.4095, 0.3103], ["O", 0.7975, 0.8121, 0.8109], ["B", 0.6188, 0.9014, 0.4953], ["Si", 0.5413, 0.6926, 0.8864], ["O", 0.8759, 0.4029, 0.7401], ["O", 0.707, 0.7408, 0.8972], ["O", 0.2624, 0.8335, 0.873], ["O", 0.0308, 0.6538, 0.6446], ["O", 0.9813, 0.9274, 0.8796], ["O", 0.4469, 0.5859, 0.4052], ["Si", 0.5106, 0.4875, 0.3902], ["O", 0.246, 0.0634, 0.8508], ["O", 0.5023, 0.7144, 0.6694], ["O", 0.883, 0.6604, 0.8638], ["O", 0.5151, 0.2399, 0.4899], ["B", 0.2779, 0.6127, 0.7537], ["O", 0.8559, 0.6242, 0.7141], ["O", 0.1391, 0.3123, 0.2123], ["B", 0.0023, 0.217, 0.8074], ["O", 0.6198, 0.7687, 0.742], ["O", 0.6152, 0.3307, 0.3317], ["Si", 0.7399, 0.5842, 0.2463], ["O", 0.9957, 0.192, 0.6326], ["O", 0.3618, 0.4888, 0.5415], ["O", 0.619, 0.6094, 0.4978], ["O", 0.4356, 0.0763, 0.414], ["O", 0.4522, 0.3387, 0.417], ["O", 0.6035, 0.6807, 0.5843], ["Si", 0.2205, 0.4908, 0.558], ["O", 0.243, 0.5406, 0.2638], ["O", 0.5234, 0.0341, 0.2431], ["O", 0.6261, 0.3855, 0.7215], ["B", 0.8844, 0.8155, 0.3127], ["O", 0.0825, 0.38, 0.3701], ["O", 0.817, 0.2998, 0.5182], ["O", 0.4814, 0.3196, 0.6372], ["Si", 0.6166, 0.3396, 0.6664], ["O", 0.9544, 0.9401, 0.2909], ["B", 0.7239, 0.8019, 0.2079], ["B", 0.4008, 0.1662, 0.5185], ["O", 0.4903, 0.4578, 0.3337], ["O", 0.96, 0.5663, 0.4967], ["Si", 0.3466, 0.6531, 0.3942], ["O", 0.4201, 0.7755, 0.269], ["O", 0.4926, 0.7892, 0.5101], ["O", 0.844, 0.8058, 0.5431], ["O", 0.5988, 0.4471, 0.2639], ["Si", 0.6528, 0.8099, 0.7968], ["O", 0.0549, 0.3902, 0.6806], ["O", 0.1731, 0.4189, 0.6089], ["Si", 0.4738, 0.9701, 0.3866], ["O", 0.8463, 0.545, 0.2214], ["B", 0.8494, 0.5408, 0.8389], ["O", 0.7576, 0.9264, 0.2105], ["O", 0.6472, 0.0323, 0.5061], ["O", 0.7546, 0.1356, 0.5903], ["B", 0.4789, 0.31, 0.5891], ["Si", 0.1006, 0.4086, 0.2448], ["O", 0.5081, 0.8081, 0.9089], ["O", 0.6695, 0.9626, 0.8085], ["O", 0.9819, 0.2382, 0.7612], ["O", 0.2023, 0.5657, 0.4241], ["O", 0.9701, 0.3825, 0.4399], ["O", 0.4255, 0.9567, 0.332], ["O", 0.4694, 0.0315, 0.829], ["O", 0.8306, 0.3418, 0.3456], ["O", 0.9954, 0.3079, 0.2853], ["B", 0.2498, 0.9306, 0.5001], ["Si", 0.7974, 0.1449, 0.5337], ["Si", 0.6205, 0.0795, 0.8055], ["Si", 0.7821, 0.4801, 0.7448], ["O", 0.7635, 0.3004, 0.2245], ["O", 0.901, 0.456, 0.8535], ["Si", 0.943, 0.2866, 0.3389], ["O", 0.3317, 0.9013, 0.5279], ["O", 0.9196, 0.1168, 0.5247], ["O", 0.7974, 0.9291, 0.6174], ["O", 0.2249, 0.899, 0.7837], ["O", 0.1426, 0.5105, 0.762], ["Si", 0.529, 0.5519, 0.5467], ["O", 0.8651, 0.1217, 0.3516], ["B", 0.8651, 0.32, 0.8419], ["B", 0.3273, 0.6533, 0.2909], ["O", 0.9617, 0.6486, 0.4067], ["O", 0.3778, 0.5856, 0.737], ["Si", 0.828, 0.0852, 0.6286], ["Si", 0.1106, 0.0799, 0.8627], ["O", 0.2619, 0.7053, 0.6559], ["B", 0.2311, 0.8079, 0.7529], ["B", 0.7092, 0.3274, 0.3635], ["O", 0.0976, 0.426, 0.5197], ["Si", 0.7573, 0.7649, 0.4948], ["O", 0.6766, 0.3098, 0.4104], ["B", 0.5009, 0.6888, 0.7166], ["H", 0.2323, 0.3512, 0.1994], ["H", 0.5827, 0.1352, 0.2424], ["H", 0.7924, 0.2312, 0.22], ["H", 0.915, 0.9524, 0.2619], ["H", 0.4245, 0.81, 0.8991], ["H", 0.1137, 0.2456, 0.9089], ["H", 0.4202, 0.4534, 0.8926], ["H", 0.1667, 0.7783, 0.8838]]}, "definitions": "The barrier for holes is the channel's valence edge less the insulator's, and that for electrons is the insulator's conduction edge less the channel's. By our own rule, the glass's valence edge passes over one filled level for every 20 anions, which in oxides usually puts it 0.2 to 0.7 eV under the highest, and with nitrogen can put it further. Its conduction edge passes over up to as many empty levels that are spread over fewer than ten atoms.", "run_times": ["r²SCAN and HSE06 on the channel in our DFT code, 2 runs (3 to 12 atoms): 22 to 28 s each on 16 vCPUs (AMD EPYC, Intel Xeon).", "melt, quench and vibrations of the glass with PET-MAD, 6 runs (126 atoms): 2,717 to 3,313 s each on 4 vCPUs (AMD EPYC).", "r²SCAN relaxation of the glass in our DFT code, 6 runs (126 atoms): 132 to 753 s each on 16 vCPUs (AMD EPYC, Intel Xeon).", "levels of the glass in our DFT code, once with HSE06 and twice with dielectric-dependent PBE0, 6 runs (126 atoms): 256 to 640 s each on 16 vCPUs (AMD EPYC, Intel Xeon).", "melt and quench of the film with PET-MAD, 16 runs (152 atoms): 2,325 to 2,898 s each on 4 vCPUs (AMD EPYC).", "relaxation of the sheet on the film with PET-MAD and D3, 16 runs (188 atoms): 467 to 766 s each on 4 vCPUs (AMD EPYC).", "r²SCAN+rVV10 relaxation of the stack in our DFT code, 16 runs (188 atoms): 66 to 157 s each on 16 vCPUs (AMD EPYC, Intel Xeon)."]}